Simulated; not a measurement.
{"formula": "ScAu3", "space_group": "Pmmn", "property": "surface energy and work function", "of": {"face": "(1 0 0)", "termination": "ScAu3, with ScAu3 at 2.43 Å beneath it as cut"}, "method": {"name": "r²SCAN on a slab", "program": "dft", "known_error": "In our r²SCAN tests, work functions were 0.2 eV too low on average and up to 0.7 (37 faces of 16 crystals), and five elements' mean surface energies within 21% of measurement; compounds' are untested."}, "notes": ["The surface stress is rough: in our test on one face of a metal, it went from 0.8 to 1.9 N/m with the mesh and the thickness.", "The cut breaks 20.3 Au–Au (2.92 to 2.99 Å) and 20.3 Sc–Au (2.89 to 2.98 Å) bonds per nm², for the two new faces together.", "The slab is bare and stoichiometric. A learned potential (PET-OMat) chose its cut and starting positions, from which r²SCAN relaxed it. A reconstruction may have been missed, and no other thickness was tried.", "The values leave out spin–orbit coupling."], "caution": "The crystal's structure or ground state is in some doubt; see the notes after the results.", "structure": {"origin_choice": 2, "cell": {"a": 4.861, "b": 5.894, "c": 5.01}, "sites": [["Sc", "2a", 0.25, 0.25, 0.1549], ["Au", "2b", 0.25, 0.75, 0.1563], ["Au", "4e", 0.25, 0.5022, 0.6618]], "relaxed_in": "r²SCAN", "starting_structure": "a calculated one from the Materials Cloud three-dimensional crystals database, as copied in the data set Massive Atomic Diversity", "slab": {"atoms": 24, "thickness_A": 14.6, "surface_cell": {"a": 5.01, "b": 5.89, "gamma": 90.0}}}, "values": {"surface_energy_J_per_m2": 1.15, "work_function_eV": 4.43, "tensile_surface_stress_averaged_over_directions_N_per_m": 2.0, "outer_atoms_move_out_from_slab_middle_A": {"Sc": -0.13, "Au": 0.03}}, "ground_state": {"method": "r²SCAN", "program": "dft", "energy_above_hull_meV_per_atom": 10, "magnetic_order": "none"}, "notes_on_the_results": {"notes": ["The remaining notes are on the crystal's structure and ground state.", "Learned potentials relaxed some other structures of this formula and put them higher, and DFT didn't calculate them, so one may still be lower."]}, "run_times": {"this_property": ["The learned potential PET-OMat, first guess at the structure, which DFT may not use (8 atoms): 9 s on 4 vCPUs (AMD EPYC).", "The learned potential PET-OMat, screening and relaxations of candidate slabs, 3 runs (at most 112 atoms): from 22 s (1 face) to 2.2 min (13 faces) on 16 vCPUs, summing to 3.0 min.", "r²SCAN relaxation in a fixed cell, 5 runs (cell with vacuum): from 29 s (24 atoms, 56 k-points, 4 steps) to 2.7 min (48 atoms, 32 k-points, 4 steps) on 16 vCPUs, summing to 7.7 min.", "r²SCAN single point, 9 runs: from 13 s (8 atoms, 1,452 k-points) to 2.6 min (48 atoms, 72 k-points, cell with vacuum) on 16 vCPUs (AMD EPYC), summing to 7.7 min.", "Together these used 4.9 vCPU-hours.", "These runs were for 5 cuts of its faces together."]}}